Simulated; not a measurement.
{"formula": "CaPt4Au8", "space_group": "I4/mmm", "property": "Bader charges", "method": {"name": "r²SCAN, with Bader's analysis of the density", "program": "our DFT code", "known_error": "In our tests on over 100 crystals, our DFT code's and VASP's mean charges of an element differed by 0.01 e in the median, and by about 0.3 e at most, in perchlorates, where our DFT code's match a calculation with all the electrons."}, "notes": ["A Bader charge is not an oxidation state: in a salt it's usually smaller, and in an alloy it also counts how the atoms share the space.", "Our own script averages the atoms' charges, and gives any maximum of the density on a bond between two like atoms of a non-metal or metalloid to those atoms.", "Electrons between the atoms, as in an electride, count as an atom's unless the density has a maximum there.", "The values leave out spin–orbit coupling."], "structure": {"cell": {"a": 9.274, "c": 5.563}, "sites": [["Ca", "2a", 0, 0, 0], ["Pt", "8f", 0.25, 0.25, 0.25], ["Au", "8i", 0.3303, 0, 0], ["Au", "8j", 0.2786, 0.5, 0]], "relaxed_in": "r²SCAN", "starting_structure": "a calculated one from the Alexandria database"}, "values": {"mean_charges_e": {"Ca": 1.55, "Pt": -0.19, "Au": -0.1}, "mean_basin_volumes_Å3": {"Ca": 13.5, "Pt": 17.4, "Au": 19.5}}, "ground_state": {"method": "r²SCAN", "program": "our DFT code", "energy_above_hull_meV_per_atom": 45, "magnetic_order": "none"}, "run_times": {"this_property": ["Our DFT code, r²SCAN single point with Bader charges (13 atoms, 360 k-points): 68 s on 4 vCPUs (Intel Xeon)."]}}